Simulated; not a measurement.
{"formula": "YSc2Au4Si4", "space_group": "Immm", "property": "Mössbauer parameters", "of": {"nucleus": "197Au"}, "method": {"name": "r²SCAN", "program": "dft", "known_error": "Those of linear gold(I) were 11 to 38% too small, and those of square-planar gold(III) up to 1.9 mm/s off, most of all where the measured one is near zero."}, "notes": ["Spin–orbit coupling is left out, which can move the gradients at and beside Au. In our tests it moved some heavy elements' by next to nothing, and Bi's in Bi₂Se₃ by over half.", "The line was fitted to shifts from −1.47 to +2.45 mm/s, so one outside that range may be further off."], "structure": {"cell": {"a": 4.109, "b": 6.907, "c": 13.818}, "sites": [["Y", "2a", 0, 0, 0], ["Sc", "4j", 0.5, 0, 0.3787], ["Au", "8l", 0, 0.2964, 0.3341], ["Si", "4h", 0, 0.172, 0.5], ["Si", "4i", 0, 0, 0.221]], "relaxed_in": "r²SCAN", "starting_structure": "a calculated one from the Open Quantum Materials Database"}, "values": {"sites": {"Au": {"isomer_shift_mm_per_s": null, "quadrupole_splitting_mm_per_s": -0.84, "Vzz_1e21_V_per_m2": -7.53, "asymmetry": 0.56, "Vzz_axis": "at 37° to its shortest bond (to Si)"}}}, "ground_state": {"method": "r²SCAN", "program": "dft", "energy_above_hull_meV_per_atom": 18, "magnetic_order": "none"}, "notes_on_the_results": {"notes": ["The parameters are for atoms at rest. Velocities are for the γ ray of 77.3 keV. The splitting has the sign of eQVzz, for the ground level's tabulated quadrupole moment Q of +547 mb (Stone, IAEA, INDC(NDS)-0833, 2021).", "At Au the isomer shift comes out as +2.64 mm/s.", "By Löwdin's projections in the DFT code, Au's d orbitals hold 9.56 electrons, and dxy + dx²−y² − (dxz + dyz)/2 − dz² is +0.03, with z along the axis of Vzz. These counts move charge from anions to cations, so they compare only between sites with like neighbours, and to about 0.03 electron. A positive imbalance makes Vzz more positive, but uneven p orbitals, which aren't counted, often outweigh it.", "The isomer shift is against a source in Pt, from the density at the nucleus by a straight line that is fitted to the measured shifts of 12 sites. It misses those by nearly a fifth of their range, so the shift isn't given as a value."]}, "run_times": {"this_property": ["r²SCAN single point with electric field gradients (11 atoms, 1,024 k-points): 1.7 min on 4 vCPUs (Intel Xeon).", "r²SCAN single point with electric field gradients on a coarser k-mesh as a check (11 atoms, 432 k-points): 27 s on 4 vCPUs (Intel Xeon).", "r²SCAN single point (11 atoms, 432 k-points): 42 s on 4 vCPUs (AMD EPYC).", "Together these used 11 vCPU-minutes."]}}